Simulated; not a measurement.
{"formula": "MgIn2SnAs4", "space_group": "I-42m", "property": "self-trapping of a carrier as a small polaron", "of": {"carrier": "hole"}, "method": {"name": "r²SCAN+rVV10 supercell at one k-point, searched from several distortions in PBEsol, with the carrier's self-interaction avoided by taking its energy from an orbital of the distorted, neutral cell and its forces from a run with a twentieth of it", "program": "VASP 6.6.1, with our DFT code for the permittivities", "known_error": "In 34 cases in oxides and halides, of which only three were free holes, it agreed with measurement on whether a carrier traps itself."}, "notes": ["A starting distortion around a single atom was calculated for As and In, and for no other element.", "The values leave out spin–orbit coupling."], "caution": "The crystal's structure or ground state is in some doubt; see the notes after the results.", "structure": {"cell": {"a": 6.075, "c": 12.02}, "sites": [["Mg", "2a", 0, 0, 0], ["In", "4d", 0, 0.5, 0.25], ["Sn", "2b", 0, 0, 0.5], ["As", "8i", 0.2493, 0.2493, 0.1229]], "relaxed_in": "r²SCAN+rVV10", "starting_structure": "a calculated one, made by putting other elements into a structure from the Materials Project or the Crystallography Open Database and relaxing it with the learned potential PET-OMat"}, "values": {"trapping_energy_eV": 0.0}, "ground_state": {"method": "r²SCAN+rVV10", "program": "our DFT code", "energy_above_hull_meV_per_atom": 0, "magnetic_order": "none"}, "notes_on_the_results": {"notes": ["The supercell has 48 atoms, and its images lie 11.3 Å apart. In that cell, at one mean-value k-point, away from Γ, VASP relaxed two starting distortions with PBEsol, in which none bound the hole, and then the likeliest of them with r²SCAN+rVV10. In r²SCAN+rVV10, at that k-point, the undistorted cell's highest filled orbital is 78% on As, 13% on In and 7% on Sn, counting only what lies within spheres about the atoms.", "No self-trapped hole was found. From the likeliest starting structure it spread too far to count as localised in both functionals, even when the forces that it exerts on the atoms were artificially increased. So the trapping energy is given as 0. A large polaron, wider than the cell, isn't ruled out.", "The remaining notes are on the crystal's structure and ground state.", "At its size, the gap in r²SCAN+rVV10 is typically 20 to 40% too narrow, by our tests, and can be under half the real one."]}, "run_times": {"this_property": ["Our DFT code, r²SCAN single point, 2 runs (8 atoms): 7 s (75 k-points) and 7 s (200 k-points) on 4 vCPUs.", "Our DFT code, r²SCAN single point with band energies, 2 runs (8 atoms, 5×5×5 k-mesh): 8 s (bands at 3 k-points) and 20 s (bands at 70 k-points) on 4 vCPUs.", "Our DFT code, r²SCAN DFPT Γ-point phonons, permittivity and Born charges with their ground state (8 atoms, 200 k-points, further k-points of its own for the field's response): 6 s on one H100 GPU."]}}